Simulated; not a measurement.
{"formula": "LaCuAs2", "space_group": "P4/nmm", "property": "Bader charges", "method": {"name": "r²SCAN, with Bader's analysis of the density", "program": "our DFT code", "known_error": "In our tests on over 100 crystals, our DFT code's and VASP's mean charges of an element differed by 0.01 e in the median, and by about 0.3 e at most, in perchlorates, where our DFT code's match a calculation with all the electrons."}, "notes": ["Sites are numbered by element in the order of the structure's list, and are given only where an element's atoms differ by 0.05 e or more.", "A Bader charge is not an oxidation state: in a salt it's usually smaller, and in an alloy it also counts how the atoms share the space.", "Our own script averages the atoms' charges, and gives any maximum of the density on a bond between two like atoms of a non-metal or metalloid to those atoms.", "Electrons between the atoms, as in an electride, count as an atom's unless the density has a maximum there."], "values": {"mean_charges_e": {"La": 1.59, "Cu": 0.13, "As": -0.86}, "charges_of_unlike_sites_e": {"As1": -0.63, "As2": -1.09}, "mean_basin_volumes_Å3": {"La": 21.4, "Cu": 13.2, "As": 24.5}}, "structure": {"origin_choice": 2, "cell": {"a": 4.011, "c": 10.382}, "sites": [["La", "2c", 0.25, 0.25, 0.2611], ["Cu", "2a", 0.75, 0.25, 0], ["As", "2b", 0.75, 0.25, 0.5], ["As", "2c", 0.25, 0.25, 0.8583]], "relaxed_in": "r²SCAN", "starting_structure": "a calculated one from the Open Quantum Materials Database"}, "ground_state": {"method": "r²SCAN", "program": "our DFT code", "energy_above_hull_meV_per_atom": 6, "magnetic_order": "none"}, "notes_on_the_results": {"notes": ["The remaining notes are on the crystal's structure and ground state.", "The crystal lies 6 meV per atom above another structure of this formula, one built by analogy in space group Fmm2."]}, "run_times": {"this_property": ["Our DFT code, r²SCAN single point with Bader charges (8 atoms, 576 k-points): 22 s on 4 vCPUs (AMD EPYC)."]}}